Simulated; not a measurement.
{"series": "on several surfaces: first ZrCl₄ binds at X–H and loses Cl as HCl; and in this step NH₃ replaces the grafted group's Cl with NH₂, releasing HCl", "what_changes": "the surface", "about": "These values are gathered from the members' own records, and the series may have further members that aren't given here. A pair of members is compared in the methods that have both. The methods disagree on it if two put it in opposite orders, each by more than any stated margin, and it's otherwise too close to tell if one is within that margin. Signs are counted likewise. A percentage is null where the mean size is within the margin. Agreement between methods doesn't show that they're right.", "quantities": [{"quantity": "the barrier from the lowest earlier minimum on the surface to the saddle, in eV", "methods_and_checks": ["Plane-wave PAW DFT on slabs in the DFT code, with no zero-point terms. A learned potential proposed the structures, r²SCAN+rVV10 converged them, and any other method is a single point on those. This sort of step missed our check against measurements. Against 4 measured apparent activation energies, of silanes with silica's OH and of water with Al–CH₃, with zero-point terms added, r²SCAN+rVV10 was off by 0.27 eV on average (31% of their mean size), and too low in 2. On the same structures the error was 0.26 eV (30%) in HSE06-D3(BJ), 0.28 eV (33%) in rev-vdW-DF2, 0.48 eV (56%) in RPBE. Of 5 differences over 0.3 eV between those cases, r²SCAN+rVV10 had the right sign in 3, and was off by 0.45 eV (55%) on average. One reference was measured in supercritical CO₂, and one is our slope through two measured rates. No barrier of a metal precursor, or on a nitride, was checked. As a rough test of energies, one molecule's ligand exchanges in r²SCAN+rVV10 released this share of a whole cycle's measured heat, which includes the film's condensation: 72% for Al₂O₃. RPBE has no dispersion term, so can put a state that dispersion binds, as it does a large adsorbed molecule, far too high. The methods' agreement is therefore also counted without it."], "members": [{"member": "α-cristobalite SiO₂(101) with 4.9 single silanols per nm²", "r²SCAN+rVV10": 1.83, "HSE06-D3(BJ)": 1.84, "rev-vdW-DF2": 1.75, "RPBE": 1.69, "ωB97M-V": 1.95}, {"member": "β-Si₃N₄(0001) with 6.0 NH₂ and 6.0 NH per nm²", "note": "Its own record lists a doubt. Its saddle is very loose, or another motion's.", "r²SCAN+rVV10": 1.42, "HSE06-D3(BJ)": 1.43, "rev-vdW-DF2": 1.36, "RPBE": 1.52, "ωB97M-V": 1.4}], "agreement": {"margin": 0.03, "all methods but RPBE": {"on_each_member's_sign": {"agree": 2, "disagree": 0}, "on_each_pair's_order": {"agree": 1, "disagree": 0}}, "all methods": {"on_each_member's_sign": {"agree": 2, "disagree": 0}, "on_each_pair's_order": {"agree": 1, "disagree": 0}}, "HSE06-D3(BJ) against r²SCAN+rVV10": {"on_each_member's_sign": {"agree": 2, "disagree": 0}, "on_each_pair's_order": {"agree": 1, "disagree": 0}, "mean_difference": 0.01, "mean_absolute_difference_as_percent_of_the_mean_size": 0.6, "mean_absolute_difference_in_changes_between_members_as_percent_of_their_mean_size": 0.0}, "rev-vdW-DF2 against r²SCAN+rVV10": {"on_each_member's_sign": {"agree": 2, "disagree": 0}, "on_each_pair's_order": {"agree": 1, "disagree": 0}, "mean_difference": -0.07, "mean_absolute_difference_as_percent_of_the_mean_size": 4.3, "mean_absolute_difference_in_changes_between_members_as_percent_of_their_mean_size": 4.9}, "ωB97M-V against r²SCAN+rVV10": {"on_each_member's_sign": {"agree": 2, "disagree": 0}, "on_each_pair's_order": {"agree": 1, "disagree": 0}, "mean_difference": 0.05, "mean_absolute_difference_as_percent_of_the_mean_size": 4.3, "mean_absolute_difference_in_changes_between_members_as_percent_of_their_mean_size": 34.1}, "RPBE against r²SCAN+rVV10": {"on_each_member's_sign": {"agree": 2, "disagree": 0}, "on_each_pair's_order": {"agree": 1, "disagree": 0}, "mean_difference": -0.02, "mean_absolute_difference_as_percent_of_the_mean_size": 7.4, "mean_absolute_difference_in_changes_between_members_as_percent_of_their_mean_size": 58.5}}}, {"quantity": "the largest rise on the whole way from the reactants to the products, any desorption included, in eV", "methods_and_checks": ["Plane-wave PAW DFT on slabs in the DFT code, with no zero-point terms. A learned potential proposed the structures, r²SCAN+rVV10 converged them, and any other method is a single point on those. This sort of step missed our check against measurements. Against 4 measured apparent activation energies, of silanes with silica's OH and of water with Al–CH₃, with zero-point terms added, r²SCAN+rVV10 was off by 0.27 eV on average (31% of their mean size), and too low in 2. On the same structures the error was 0.26 eV (30%) in HSE06-D3(BJ), 0.28 eV (33%) in rev-vdW-DF2, 0.48 eV (56%) in RPBE. Of 5 differences over 0.3 eV between those cases, r²SCAN+rVV10 had the right sign in 3, and was off by 0.45 eV (55%) on average. One reference was measured in supercritical CO₂, and one is our slope through two measured rates. No barrier of a metal precursor, or on a nitride, was checked. As a rough test of energies, one molecule's ligand exchanges in r²SCAN+rVV10 released this share of a whole cycle's measured heat, which includes the film's condensation: 72% for Al₂O₃. RPBE has no dispersion term, so can put a state that dispersion binds, as it does a large adsorbed molecule, far too high. The methods' agreement is therefore also counted without it."], "members": [{"member": "α-cristobalite SiO₂(101) with 4.9 single silanols per nm²", "r²SCAN+rVV10": 2.17, "HSE06-D3(BJ)": 2.13, "rev-vdW-DF2": 2.02, "RPBE": 1.69, "ωB97M-V": 2.12}, {"member": "β-Si₃N₄(0001) with 6.0 NH₂ and 6.0 NH per nm²", "note": "Its own record lists a doubt.", "r²SCAN+rVV10": 1.84, "HSE06-D3(BJ)": 1.88, "rev-vdW-DF2": 1.75, "RPBE": 1.52, "ωB97M-V": 1.79}], "agreement": {"margin": 0.03, "all methods but RPBE": {"on_each_member's_sign": {"agree": 2, "disagree": 0}, "on_each_pair's_order": {"agree": 1, "disagree": 0}}, "all methods": {"on_each_member's_sign": {"agree": 2, "disagree": 0}, "on_each_pair's_order": {"agree": 1, "disagree": 0}}, "HSE06-D3(BJ) against r²SCAN+rVV10": {"on_each_member's_sign": {"agree": 2, "disagree": 0}, "on_each_pair's_order": {"agree": 1, "disagree": 0}, "mean_difference": 0.0, "mean_absolute_difference_as_percent_of_the_mean_size": 2.0, "mean_absolute_difference_in_changes_between_members_as_percent_of_their_mean_size": 24.2}, "rev-vdW-DF2 against r²SCAN+rVV10": {"on_each_member's_sign": {"agree": 2, "disagree": 0}, "on_each_pair's_order": {"agree": 1, "disagree": 0}, "mean_difference": -0.12, "mean_absolute_difference_as_percent_of_the_mean_size": 6.0, "mean_absolute_difference_in_changes_between_members_as_percent_of_their_mean_size": 18.2}, "ωB97M-V against r²SCAN+rVV10": {"on_each_member's_sign": {"agree": 2, "disagree": 0}, "on_each_pair's_order": {"agree": 1, "disagree": 0}, "mean_difference": -0.05, "mean_absolute_difference_as_percent_of_the_mean_size": 2.5, "mean_absolute_difference_in_changes_between_members_as_percent_of_their_mean_size": 0.0}, "RPBE against r²SCAN+rVV10": {"on_each_member's_sign": {"agree": 2, "disagree": 0}, "on_each_pair's_order": {"agree": 1, "disagree": 0}, "mean_difference": -0.4, "mean_absolute_difference_as_percent_of_the_mean_size": 20.0, "mean_absolute_difference_in_changes_between_members_as_percent_of_their_mean_size": 48.5}}}, {"quantity": "the saddle's energy from the gas, in eV", "methods_and_checks": ["Plane-wave PAW DFT on slabs in the DFT code, with no zero-point terms. A learned potential proposed the structures, r²SCAN+rVV10 converged them, and any other method is a single point on those. This sort of step missed our check against measurements. Against 4 measured apparent activation energies, of silanes with silica's OH and of water with Al–CH₃, with zero-point terms added, r²SCAN+rVV10 was off by 0.27 eV on average (31% of their mean size), and too low in 2. On the same structures the error was 0.26 eV (30%) in HSE06-D3(BJ), 0.28 eV (33%) in rev-vdW-DF2, 0.48 eV (56%) in RPBE. Of 5 differences over 0.3 eV between those cases, r²SCAN+rVV10 had the right sign in 3, and was off by 0.45 eV (55%) on average. One reference was measured in supercritical CO₂, and one is our slope through two measured rates. No barrier of a metal precursor, or on a nitride, was checked. As a rough test of energies, one molecule's ligand exchanges in r²SCAN+rVV10 released this share of a whole cycle's measured heat, which includes the film's condensation: 72% for Al₂O₃. RPBE has no dispersion term, so can put a state that dispersion binds, as it does a large adsorbed molecule, far too high. The methods' agreement is therefore also counted without it."], "members": [{"member": "α-cristobalite SiO₂(101) with 4.9 single silanols per nm²", "r²SCAN+rVV10": 0.63, "HSE06-D3(BJ)": 0.66, "rev-vdW-DF2": 0.63, "RPBE": 0.98, "ωB97M-V": 0.74}, {"member": "β-Si₃N₄(0001) with 6.0 NH₂ and 6.0 NH per nm²", "note": "Its own record lists a doubt. Its saddle is very loose, or another motion's.", "r²SCAN+rVV10": 0.92, "HSE06-D3(BJ)": 0.93, "rev-vdW-DF2": 0.9, "RPBE": 1.32, "ωB97M-V": 0.9}], "agreement": {"margin": 0.03, "all methods but RPBE": {"on_each_member's_sign": {"agree": 2, "disagree": 0}, "on_each_pair's_order": {"agree": 1, "disagree": 0}}, "all methods": {"on_each_member's_sign": {"agree": 2, "disagree": 0}, "on_each_pair's_order": {"agree": 1, "disagree": 0}}, "HSE06-D3(BJ) against r²SCAN+rVV10": {"on_each_member's_sign": {"agree": 2, "disagree": 0}, "on_each_pair's_order": {"agree": 1, "disagree": 0}, "mean_difference": 0.02, "mean_absolute_difference_as_percent_of_the_mean_size": 2.6, "mean_absolute_difference_in_changes_between_members_as_percent_of_their_mean_size": 6.9}, "rev-vdW-DF2 against r²SCAN+rVV10": {"on_each_member's_sign": {"agree": 2, "disagree": 0}, "on_each_pair's_order": {"agree": 1, "disagree": 0}, "mean_difference": -0.01, "mean_absolute_difference_as_percent_of_the_mean_size": 1.3, "mean_absolute_difference_in_changes_between_members_as_percent_of_their_mean_size": 6.9}, "ωB97M-V against r²SCAN+rVV10": {"on_each_member's_sign": {"agree": 2, "disagree": 0}, "on_each_pair's_order": {"agree": 1, "disagree": 0}, "mean_difference": 0.045, "mean_absolute_difference_as_percent_of_the_mean_size": 8.4, "mean_absolute_difference_in_changes_between_members_as_percent_of_their_mean_size": 44.8}, "RPBE against r²SCAN+rVV10": {"on_each_member's_sign": {"agree": 2, "disagree": 0}, "on_each_pair's_order": {"agree": 1, "disagree": 0}, "mean_difference": 0.375, "mean_absolute_difference_as_percent_of_the_mean_size": 48.4, "mean_absolute_difference_in_changes_between_members_as_percent_of_their_mean_size": 17.2}}}, {"quantity": "the adsorption energy, in eV", "methods_and_checks": ["Plane-wave PAW DFT on slabs in the DFT code, with no zero-point terms. A learned potential proposed the structures, r²SCAN+rVV10 converged them, and any other method is a single point on those. This sort of step missed our check against measurements. Against 4 measured apparent activation energies, of silanes with silica's OH and of water with Al–CH₃, with zero-point terms added, r²SCAN+rVV10 was off by 0.27 eV on average (31% of their mean size), and too low in 2. On the same structures the error was 0.26 eV (30%) in HSE06-D3(BJ), 0.28 eV (33%) in rev-vdW-DF2, 0.48 eV (56%) in RPBE. Of 5 differences over 0.3 eV between those cases, r²SCAN+rVV10 had the right sign in 3, and was off by 0.45 eV (55%) on average. One reference was measured in supercritical CO₂, and one is our slope through two measured rates. No barrier of a metal precursor, or on a nitride, was checked. As a rough test of energies, one molecule's ligand exchanges in r²SCAN+rVV10 released this share of a whole cycle's measured heat, which includes the film's condensation: 72% for Al₂O₃. RPBE has no dispersion term, so can put a state that dispersion binds, as it does a large adsorbed molecule, far too high. The methods' agreement is therefore also counted without it."], "members": [{"member": "α-cristobalite SiO₂(101) with 4.9 single silanols per nm²", "r²SCAN+rVV10": -1.21, "HSE06-D3(BJ)": -1.18, "rev-vdW-DF2": -1.12, "RPBE": -0.71, "ωB97M-V": -1.21}, {"member": "β-Si₃N₄(0001) with 6.0 NH₂ and 6.0 NH per nm²", "note": "Its own record lists a doubt.", "r²SCAN+rVV10": -0.5, "HSE06-D3(BJ)": -0.5, "rev-vdW-DF2": -0.47, "RPBE": -0.2, "ωB97M-V": -0.49}], "agreement": {"margin": 0.03, "all methods but RPBE": {"on_each_member's_sign": {"agree": 2, "disagree": 0}, "on_each_pair's_order": {"agree": 1, "disagree": 0}}, "all methods": {"on_each_member's_sign": {"agree": 2, "disagree": 0}, "on_each_pair's_order": {"agree": 1, "disagree": 0}}, "HSE06-D3(BJ) against r²SCAN+rVV10": {"on_each_member's_sign": {"agree": 2, "disagree": 0}, "on_each_pair's_order": {"agree": 1, "disagree": 0}, "mean_difference": 0.015, "mean_absolute_difference_as_percent_of_the_mean_size": 1.8, "mean_absolute_difference_in_changes_between_members_as_percent_of_their_mean_size": 4.2}, "rev-vdW-DF2 against r²SCAN+rVV10": {"on_each_member's_sign": {"agree": 2, "disagree": 0}, "on_each_pair's_order": {"agree": 1, "disagree": 0}, "mean_difference": 0.06, "mean_absolute_difference_as_percent_of_the_mean_size": 7.0, "mean_absolute_difference_in_changes_between_members_as_percent_of_their_mean_size": 8.5}, "ωB97M-V against r²SCAN+rVV10": {"on_each_member's_sign": {"agree": 2, "disagree": 0}, "on_each_pair's_order": {"agree": 1, "disagree": 0}, "mean_difference": 0.005, "mean_absolute_difference_as_percent_of_the_mean_size": 0.6, "mean_absolute_difference_in_changes_between_members_as_percent_of_their_mean_size": 1.4}, "RPBE against r²SCAN+rVV10": {"on_each_member's_sign": {"agree": 2, "disagree": 0}, "on_each_pair's_order": {"agree": 1, "disagree": 0}, "mean_difference": 0.4, "mean_absolute_difference_as_percent_of_the_mean_size": 46.8, "mean_absolute_difference_in_changes_between_members_as_percent_of_their_mean_size": 28.2}}}, {"quantity": "the reaction energy, in eV", "methods_and_checks": ["Plane-wave PAW DFT on slabs in the DFT code, with no zero-point terms. A learned potential proposed the structures, r²SCAN+rVV10 converged them, and any other method is a single point on those. This sort of step missed our check against measurements. Against 4 measured apparent activation energies, of silanes with silica's OH and of water with Al–CH₃, with zero-point terms added, r²SCAN+rVV10 was off by 0.27 eV on average (31% of their mean size), and too low in 2. On the same structures the error was 0.26 eV (30%) in HSE06-D3(BJ), 0.28 eV (33%) in rev-vdW-DF2, 0.48 eV (56%) in RPBE. Of 5 differences over 0.3 eV between those cases, r²SCAN+rVV10 had the right sign in 3, and was off by 0.45 eV (55%) on average. One reference was measured in supercritical CO₂, and one is our slope through two measured rates. No barrier of a metal precursor, or on a nitride, was checked. As a rough test of energies, one molecule's ligand exchanges in r²SCAN+rVV10 released this share of a whole cycle's measured heat, which includes the film's condensation: 72% for Al₂O₃. RPBE has no dispersion term, so can put a state that dispersion binds, as it does a large adsorbed molecule, far too high. The methods' agreement is therefore also counted without it."], "members": [{"member": "α-cristobalite SiO₂(101) with 4.9 single silanols per nm²", "r²SCAN+rVV10": 0.88, "HSE06-D3(BJ)": 0.87, "rev-vdW-DF2": 0.82, "RPBE": 0.78, "ωB97M-V": 0.86}, {"member": "β-Si₃N₄(0001) with 6.0 NH₂ and 6.0 NH per nm²", "note": "Its own record lists a doubt.", "r²SCAN+rVV10": 1.27, "HSE06-D3(BJ)": 1.27, "rev-vdW-DF2": 1.19, "RPBE": 1.21, "ωB97M-V": 1.27}], "agreement": {"margin": 0.03, "all methods but RPBE": {"on_each_member's_sign": {"agree": 2, "disagree": 0}, "on_each_pair's_order": {"agree": 1, "disagree": 0}}, "all methods": {"on_each_member's_sign": {"agree": 2, "disagree": 0}, "on_each_pair's_order": {"agree": 1, "disagree": 0}}, "HSE06-D3(BJ) against r²SCAN+rVV10": {"on_each_member's_sign": {"agree": 2, "disagree": 0}, "on_each_pair's_order": {"agree": 1, "disagree": 0}, "mean_difference": -0.005, "mean_absolute_difference_as_percent_of_the_mean_size": 0.5, "mean_absolute_difference_in_changes_between_members_as_percent_of_their_mean_size": 2.6}, "rev-vdW-DF2 against r²SCAN+rVV10": {"on_each_member's_sign": {"agree": 2, "disagree": 0}, "on_each_pair's_order": {"agree": 1, "disagree": 0}, "mean_difference": -0.07, "mean_absolute_difference_as_percent_of_the_mean_size": 6.5, "mean_absolute_difference_in_changes_between_members_as_percent_of_their_mean_size": 5.1}, "ωB97M-V against r²SCAN+rVV10": {"on_each_member's_sign": {"agree": 2, "disagree": 0}, "on_each_pair's_order": {"agree": 1, "disagree": 0}, "mean_difference": -0.01, "mean_absolute_difference_as_percent_of_the_mean_size": 0.9, "mean_absolute_difference_in_changes_between_members_as_percent_of_their_mean_size": 5.1}, "RPBE against r²SCAN+rVV10": {"on_each_member's_sign": {"agree": 2, "disagree": 0}, "on_each_pair's_order": {"agree": 1, "disagree": 0}, "mean_difference": -0.08, "mean_absolute_difference_as_percent_of_the_mean_size": 7.4, "mean_absolute_difference_in_changes_between_members_as_percent_of_their_mean_size": 10.3}}}]}